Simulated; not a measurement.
{"formula": "Ba6Ca5", "space_group": "Immm", "property": "relaxed structure and formation energy", "method": {"name": "r²SCAN", "program": "dft", "known_error": "On alloys and other crystals with few anions or none in our tests, it missed measured formation enthalpies by 0.05 eV per atom and volumes by 1.5% on average. Its competing phases and elements may have used any of our builds. Put on one zero, their energies agreed within 0.13 meV per atom in nine of ten, but about one magnetic run in fifty ended in another state."}, "notes": ["A learned potential took the relaxation's first steps, and DFT finished it. No distortion of lower symmetry was looked for, except any that an order of spins or orbitals brings, so the crystal may be unstable against one.", "The hull is built from a list of measured and predicted phases of these elements, in the same method. Most of those were relaxed by a learned potential and then loosely by DFT, which in a few left the potential's cell as it was.", "The states at the Fermi level are averaged over about 0.1 eV.", "A label such as Ba1 counts that element's sites, in the structure's order.", "The formation energy is relative to bcc Ba and fcc Ca.", "Our list of phases has no other structure of this formula, so none was compared."], "caution": "Some of these results are doubtful; see the notes after them.", "values": {"formation_energy_eV_per_atom": 0.061, "energy_above_hull_meV_per_atom": 61, "cohesive_energy_eV_per_atom": 2.0, "band_gap_eV": 0.0, "states_at_fermi_level_per_eV_per_atom": 0.74, "unenhanced_sommerfeld_coefficient_mJ_per_K2_per_mol_of_atoms": 1.74, "density_g_per_cm3": 2.72, "volume_Å3_per_atom": 56.79, "magnetic_order": "ferrimagnetic", "kind_of_order_is_decided_in_this_method": false, "net_moment_μB_per_formula_unit": 0.02, "dimensions_of_bonding": 3, "is_polar": false, "nearest_neighbours_Å": {"Ba–Ca": 3.93, "Ca–Ca": 3.94}, "neighbours": {"Ba1": "4 Ca (2 at 4.13 and 2 at 4.39 Å) and 5 Ba (4 at 4.20 and 1 at 4.34 Å)", "Ba2": "5 Ca at 3.93 to 4.33 Å and 6 Ba at 4.20 to 5.08 Å [2 more Ca at 4.87 Å]", "Ca1": "6 Ca (4 at 3.94 and 2 at 4.31 Å) and 4 Ba at 4.33 Å", "Ca2": "5 Ca (2 at 3.94, 2 at 4.02 and 1 at 4.16 Å) and 4 Ba (2 at 4.13 and 2 at 4.16 Å)", "Ca3": "8 Ba (2 at 3.93, 4 at 4.22 and 2 at 4.39 Å) and 3 Ca (2 at 4.02 and 1 at 4.31 Å)"}, "lowest_mixture_of_other_formulas": [{"formula": "Ba", "share_of_atoms": 0.545}, {"formula": "Ca", "share_of_atoms": 0.455}], "energy_above_that_mixture_meV_per_atom": 61}, "structure": {"cell": {"a": 6.695, "b": 11.48, "c": 16.256}, "sites": [["Ba", "4g", 0, 0.311, 0], ["Ba", "8l", 0, 0.1941, 0.3437], ["Ca", "2b", 0, 0.5, 0.5], ["Ca", "4i", 0, 0, 0.1278], ["Ca", "4j", 0.5, 0, 0.2651]], "relaxed_in": "r²SCAN", "before_relaxation": {"source": "a calculated one from the Alexandria database", "space_group": "Immm", "cell": {"a": 6.678, "b": 11.278, "c": 15.822}, "sites": [["Ba", "4g", 0, 0.3074, 0], ["Ba", "8l", 0, 0.1962, 0.3451], ["Ca", "2b", 0, 0.5, 0.5], ["Ca", "4i", 0, 0, 0.1289], ["Ca", "4j", 0.5, 0, 0.2717]]}}, "notes_on_the_results": {"notes": ["The magnetic order is undecided, since a rougher run with opposed spins, which are slight within the atomic spheres, ended near or below parallel spins and wasn't followed up. DFT often gives a metal weak moments that the real one lacks, so this one's may not be real."]}, "run_times": {"relaxation_and_ground_state": ["The learned potential PET-MAD, first guess at the structure, which DFT may not use (11 atoms): 11 s on 4 vCPUs (AMD EPYC).", "r²SCAN single point, 2 runs (11 atoms): 24 s (72 k-points, light settings) and 33 s (24 k-points, spin-polarised) on 4 vCPUs.", "r²SCAN single point, 8 runs (spin-polarised, light settings): from 30 s (11 atoms, 96 k-points) to 3.4 min (22 atoms, 48 k-points) on 16 vCPUs (Intel Xeon), summing to 10 min.", "r²SCAN relaxation, 4 runs (11 atoms): from 22 s (192 k-points, 2 steps) to 71 s (135 k-points, spin-polarised, 2 steps) on 16 vCPUs, summing to 2.7 min.", "r²SCAN single point with band energies (11 atoms, 135 k-points, bands at 79 k-points, spin-polarised): 1.8 min on 16 vCPUs (Intel Xeon).", "Together these used 4.0 vCPU-hours."]}}